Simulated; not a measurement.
{"formula": "Lu3Co", "space_group": "Pnma", "property": "magnetocrystalline anisotropy and orbital moments", "method": {"name": "r²SCAN with spin–orbit coupling, in the projected form, by second variation, summed by tetrahedra, without the spins' canting", "program": "dft", "known_error": "On 20 ferromagnetic metals in our tests, given their measured structures and orders, it had the measured easy direction for 16 and the anisotropy constant within a factor of two for 10, but another order can reverse its sign. r²SCAN has no unique form for spins that can tilt. On 60 random magnets with small cells, in the DFT code but with smearing, older PAW data and coarser k-meshes, the spin–orbit part in its multicollinear form, which we trust less, differed from the projected form's by a median of 21%, and had the other sign for 6."}, "notes": ["The anisotropy is for 0 K, and includes the dipolar energy. We haven't tested the orbital moments against measurements.", "An element's sites are numbered as they come in the structure.", "The remaining notes are on the crystal's structure and ground state.", "r²SCAN puts the magnetic metals Cr, Fe and Co too low in energy beside many of their compounds, so one that has been made can seem unstable, most of all where that element is among its competing phases."], "caution": "The crystal's structure or ground state is in some doubt; see the notes after the results.", "structure": {"cell": {"a": 6.758, "b": 8.991, "c": 6.096}, "sites": [["Lu", "4c", 0.0426, 0.25, 0.1318], ["Lu", "8d", 0.1759, 0.0652, 0.6783], ["Co", "4c", 0.3915, 0.25, 0.964]], "relaxed_in": "r²SCAN", "starting_structure": "a calculated one from the Materials Project"}, "values": {"anisotropy_constant_MJ_per_m3": 0.23, "anisotropy_energy_meV_per_magnetic_atom": 0.13, "easy_axis": "a", "hard_axis": "c", "direction_is_clear_of_the_k_point_error": true, "orbital_moments_μB": {"spins along a": {"Lu2": -0.006, "Co": 0.036}, "spins along b": {"Lu2": -0.001, "Co": 0.028}}}, "ground_state": {"method": "r²SCAN", "program": "dft", "energy_above_hull_meV_per_atom": 9, "magnetic_order": "antiferromagnetic", "kind_of_order_is_decided_in_this_method": false}, "notes_on_the_results": {"notes": ["In the calculated order, spins are opposed in all of the Co–Co pairs at 4.27 Å and in all at 4.75 Å. The real crystal's pattern can be another.", "Spin–orbit coupling is added to the collinear state by second variation. In r²SCAN the spin moments within atomic spheres are Co ±0.49 μB.", "The easiest direction is a. Spins along b cost 0.131 meV per magnetic atom more, and along c, the hardest, 0.207. The barrier between the first two is K = 0.227 MJ/m³, to within about 0.067 from the k-points and how they are summed.", "In meV per magnetic atom, the energy along b less that along a is made of +0.053 from spin–orbit coupling in second variation with smearing, +0.078 from removing the smearing and +0.000 from the dipolar fields between the atoms (without a sample's shape). Half the change in each element's spin–orbit energy is Lu +0.059, Co −0.008. That splits what two elements cause together equally between them, and would add up to the first part if second order were exact. The shares leave out what removing the smearing adds, so they are at best a rough guide to which element causes the anisotropy.", "Orbital moments are means over a site's atoms, projected on orthogonalised (Löwdin) atomic orbitals, in second variation, and positive where parallel to the atom's spin.", "The dipolar part is summed over the spin density of the run without spin–orbit coupling. It leaves out each atom's field on itself, taking an atom to be all the points that lie nearest to it.", "In its projected form, r²SCAN sees the spin density only along the direction that is being tested, so a tilt of the spins away from that direction has no exchange field. Symmetry lets the spins cant when they lie along some of these directions. The projected form leaves out the energy of that canting, which can exceed the whole anisotropy, and reverse its sign.", "The moments in this calculation differ from the ground state's by up to 0.11 μB, so it may be in another electronic state, with another anisotropy.", "The finest k-mesh has 2,916 points. The directions' energies are summed on it by tetrahedra, which have no smearing but converge more slowly with the k-mesh. The density, the spin and orbital moments and the elements' shares have a Gaussian smearing of 0.1 eV. The PAW data and the cutoff, of 561 eV, are the defaults of the DFT code.", "The remaining notes are on the crystal's structure and ground state.", "The magnetic order is undecided, since the lowest states are too close to rank with confidence. DFT often gives a metal weak moments that the real one lacks, so this one's may not be real."]}, "run_times": {"this_property": ["r²SCAN single point (16 atoms, 108 k-points, spin-polarised): 2.2 min on 16 vCPUs (Intel Xeon).", "NumPy and SciPy, dipolar sum over the spin density: 6 s on 16 vCPUs (Intel Xeon).", "r²SCAN single point with force-theorem magnetic anisotropy, continued from the converged state, 2 runs (16 atoms, 108 k-points, spin-polarised): 9.8 min (864-point k-mesh for the non-self-consistent bands) and 24 min (2,916-point k-mesh for the non-self-consistent bands) on 16 vCPUs (Intel Xeon).", "Together these used 9.7 vCPU-hours."]}}